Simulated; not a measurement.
{"formula": "VF3·2H2O", "space_group": "P2_1/c", "property": "infrared spectrum", "method": {"name": "r²SCAN+U+rVV10 (U = 1 eV on V), from the harmonic vibrations at Γ and the Born charges, with those charges from Berry phases, and with the electronic permittivity in HSE06", "program": "dft", "known_error": "In our tests of r²SCAN on 200 measured infrared and Raman lines of 41 crystals, half of the frequencies were within 1.6% and nine in ten within 7%, soft ones worst, but no intensity was compared with a measurement; none of those tests was on a magnet."}, "notes": ["In our tests HSE06's electronic permittivity was 5% below the measured one in MnO, and 7 to 25% below PBEsol+U's in four oxides.", "By symmetry, the optical modes are 27Ag + 27Bg, seen in Raman spectra alone; and 32Au + 31Bu, seen in infrared spectra alone.", "Only a few kinds of bond are examined in naming a mode's motion, so it may also stretch others.", "The lines are at their harmonic, transverse frequencies. Stability away from Γ wasn't calculated. Intensities are areas, averaged over directions and for a mole of the formula as it's written. A relative one has the largest as 100, and is null where symmetry forbids the line. Brackets give the direction of the field that is absorbed. Only the main shares of the kinetic energy are given.", "Harmonic stretches of bonds to H lie several per cent above the real ones.", "The remaining notes are on the crystal's structure and ground state.", "In our tests on five chlorides and bromides, the gap in r²SCAN with a U was up to 1.5 eV too narrow. We have tested no fluoride, whose gap may be several eV too narrow.", "r²SCAN+U+rVV10 can choose the wrong magnetic order, or give one to a crystal that really has none."], "caution": "Some of these results are doubtful; see the notes after them.", "values": {"infrared_active_lines": 63, "strongest_line_cm-1": 3348, "its_intensity_km_per_mol": 1424, "total_intensity_km_per_mol": 9092, "highest_polar_longitudinal_frequency_cm-1": 3494, "lines": [{"frequency_cm-1": 62, "symmetry": "Ag", "relative_intensity": null, "raman_active": true, "kinetic_energy": "F 70%, O 27%"}, {"frequency_cm-1": 66, "symmetry": "Au (∥ b)", "relative_intensity": 0, "raman_active": false, "kinetic_energy": "F 45%, V 37%, O 17%"}, {"frequency_cm-1": 75, "symmetry": "Au (∥ b)", "relative_intensity": 0, "raman_active": false, "kinetic_energy": "V 46%, F 37%, O 15%"}, {"frequency_cm-1": 86, "symmetry": "Ag", "relative_intensity": null, "raman_active": true, "kinetic_energy": "F 53%, O 42%"}, {"frequency_cm-1": 92, "symmetry": "Bg", "relative_intensity": null, "raman_active": true, "kinetic_energy": "O 48%, F 47%"}, {"frequency_cm-1": 97, "symmetry": "Bu (⊥ b)", "relative_intensity": 0, "raman_active": false, "kinetic_energy": "F 38%, V 35%, O 24%"}, {"frequency_cm-1": 97, "symmetry": "Bg", "relative_intensity": null, "raman_active": true, "kinetic_energy": "F 86%"}, {"frequency_cm-1": 127, "symmetry": "Au (∥ b)", "relative_intensity": 0, "raman_active": false, "kinetic_energy": "F 54%, O 29%"}, {"frequency_cm-1": 131, "symmetry": "Bu (⊥ b)", "relative_intensity": 0, "raman_active": false, "kinetic_energy": "F 48%, V 37%"}, {"frequency_cm-1": 132, "symmetry": "Bg", "relative_intensity": null, "raman_active": true, "kinetic_energy": "F 60%, O 37%"}, {"frequency_cm-1": 133, "symmetry": "Ag", "relative_intensity": null, "raman_active": true, "kinetic_energy": "O 48%, F 44%", "motion": "shifts H₂O groups"}, {"frequency_cm-1": 139, "symmetry": "Ag", "relative_intensity": null, "raman_active": true, "kinetic_energy": "F 64%, O 34%"}, {"frequency_cm-1": 148, "symmetry": "Au (∥ b)", "relative_intensity": 0, "raman_active": false, "kinetic_energy": "F 57%, V 21%, O 20%"}, {"frequency_cm-1": 150, "symmetry": "Bu (⊥ b)", "relative_intensity": 0, "raman_active": false, "kinetic_energy": "F 64%, O 27%"}, {"frequency_cm-1": 154, "symmetry": "Au (∥ b)", "relative_intensity": 0, "raman_active": false, "kinetic_energy": "F 50%, O 30%, V 18%"}, {"frequency_cm-1": 159, "symmetry": "Bg", "relative_intensity": null, "raman_active": true, "kinetic_energy": "F 53%, O 42%"}, {"frequency_cm-1": 168, "symmetry": "Bu (⊥ b)", "relative_intensity": 0, "raman_active": false, "kinetic_energy": "F 42%, V 38%, O 18%"}, {"frequency_cm-1": 174, "symmetry": "Bu (⊥ b)", "relative_intensity": 2, "raman_active": false, "kinetic_energy": "F 57%, O 21%, V 19%"}, {"frequency_cm-1": 182, "symmetry": "Bu (⊥ b)", "relative_intensity": 3, "raman_active": false, "kinetic_energy": "F 60%, O 27%"}, {"frequency_cm-1": 186, "symmetry": "Au (∥ b)", "relative_intensity": 1, "raman_active": false, "kinetic_energy": "F 46%, O 33%, V 17%"}, {"frequency_cm-1": 189, "symmetry": "Bg", "relative_intensity": null, "raman_active": true, "kinetic_energy": "F 59%, O 38%"}, {"frequency_cm-1": 192, "symmetry": "Au (∥ b)", "relative_intensity": 0, "raman_active": false, "kinetic_energy": "V 39%, F 37%, O 20%"}, {"frequency_cm-1": 198, "symmetry": "Au (∥ b)", "relative_intensity": 0, "raman_active": false, "kinetic_energy": "F 42%, V 30%, O 24%"}, {"frequency_cm-1": 200, "symmetry": "Ag", "relative_intensity": null, "raman_active": true, "kinetic_energy": "F 95%"}, {"frequency_cm-1": 205, "symmetry": "Bu (⊥ b)", "relative_intensity": 1, "raman_active": false, "kinetic_energy": "F 47%, V 26%, O 24%"}, {"frequency_cm-1": 207, "symmetry": "Ag", "relative_intensity": null, "raman_active": true, "kinetic_energy": "F 58%, O 40%"}, {"frequency_cm-1": 208, "symmetry": "Bg", "relative_intensity": null, "raman_active": true, "kinetic_energy": "F 75%, O 22%"}, {"frequency_cm-1": 218, "symmetry": "Bu (⊥ b)", "relative_intensity": 0, "raman_active": false, "kinetic_energy": "O 47%, F 30%, V 17%"}, {"frequency_cm-1": 219, "symmetry": "Ag", "relative_intensity": null, "raman_active": true, "kinetic_energy": "O 62%, F 32%", "motion": "shifts H₂O groups"}, {"frequency_cm-1": 223, "symmetry": "Bu (⊥ b)", "relative_intensity": 0, "raman_active": false, "kinetic_energy": "O 42%, F 30%, V 21%"}, {"frequency_cm-1": 226, "symmetry": "Bg", "relative_intensity": null, "raman_active": true, "kinetic_energy": "F 67%, O 29%"}, {"frequency_cm-1": 227, "symmetry": "Au (∥ b)", "relative_intensity": 0, "raman_active": false, "kinetic_energy": "O 43%, F 36%, V 15%"}, {"frequency_cm-1": 235, "symmetry": "Au (∥ b)", "relative_intensity": 0, "raman_active": false, "kinetic_energy": "F 68%, O 16%"}, {"frequency_cm-1": 237, "symmetry": "Ag", "relative_intensity": null, "raman_active": true, "kinetic_energy": "F 55%, O 38%"}, {"frequency_cm-1": 256, "symmetry": "Bu (⊥ b)", "relative_intensity": 1, "raman_active": false, "kinetic_energy": "F 41%, O 31%, V 22%"}, {"frequency_cm-1": 259, "symmetry": "Bg", "relative_intensity": null, "raman_active": true, "kinetic_energy": "O 48%, F 44%"}, {"frequency_cm-1": 260, "symmetry": "Au (∥ b)", "relative_intensity": 0, "raman_active": false, "kinetic_energy": "F 53%, O 36%"}, {"frequency_cm-1": 266, "symmetry": "Bu (⊥ b)", "relative_intensity": 2, "raman_active": false, "kinetic_energy": "F 58%, O 27%"}, {"frequency_cm-1": 281, "symmetry": "Ag", "relative_intensity": null, "raman_active": true, "kinetic_energy": "F 71%, O 26%"}, {"frequency_cm-1": 282, "symmetry": "Bg", "relative_intensity": null, "raman_active": true, "kinetic_energy": "O 66%, F 23%", "motion": "shifts H₂O groups"}, {"frequency_cm-1": 285, "symmetry": "Au (∥ b)", "relative_intensity": 0, "raman_active": false, "kinetic_energy": "O 54%, F 33%", "motion": "shifts H₂O groups"}, {"frequency_cm-1": 289, "symmetry": "Ag", "relative_intensity": null, "raman_active": true, "kinetic_energy": "F 49%, O 43%"}, {"frequency_cm-1": 294, "symmetry": "Au (∥ b)", "relative_intensity": 7, "raman_active": false, "kinetic_energy": "F 59%, V 26%"}, {"frequency_cm-1": 295, "symmetry": "Bg", "relative_intensity": null, "raman_active": true, "kinetic_energy": "F 63%, O 32%"}, {"frequency_cm-1": 296, "symmetry": "Bu (⊥ b)", "relative_intensity": 0, "raman_active": false, "kinetic_energy": "F 47%, O 44%"}, {"frequency_cm-1": 315, "symmetry": "Au (∥ b)", "relative_intensity": 2, "raman_active": false, "kinetic_energy": "O 50%, F 31%", "motion": "shifts H₂O groups"}, {"frequency_cm-1": 321, "symmetry": "Bu (⊥ b)", "relative_intensity": 10, "raman_active": false, "kinetic_energy": "F 49%, O 30%, V 15%"}, {"frequency_cm-1": 350, "symmetry": "Ag", "relative_intensity": null, "raman_active": true, "kinetic_energy": "O 51%, F 40%", "motion": "shifts H₂O groups"}, {"frequency_cm-1": 369, "symmetry": "Bg", "relative_intensity": null, "raman_active": true, "kinetic_energy": "F 42%, O 41%, H 17%"}, {"frequency_cm-1": 411, "symmetry": "Au (∥ b)", "relative_intensity": 4, "raman_active": false, "kinetic_energy": "V 80%", "motion": "stretches V–F"}, {"frequency_cm-1": 414, "symmetry": "Ag", "relative_intensity": null, "raman_active": true, "kinetic_energy": "O 62%, F 32%", "motion": "shifts H₂O groups"}, {"frequency_cm-1": 428, "symmetry": "Bu (⊥ b)", "relative_intensity": 0, "raman_active": false, "kinetic_energy": "V 78%", "motion": "stretches V–F"}, {"frequency_cm-1": 433, "symmetry": "Bg", "relative_intensity": null, "raman_active": true, "kinetic_energy": "O 67%, F 27%", "motion": "shifts H₂O groups"}, {"frequency_cm-1": 442, "symmetry": "Bg", "relative_intensity": null, "raman_active": true, "kinetic_energy": "F 94%", "motion": "stretches V–F"}, {"frequency_cm-1": 447, "symmetry": "Ag", "relative_intensity": null, "raman_active": true, "kinetic_energy": "F 88%", "motion": "stretches V–F"}, {"frequency_cm-1": 492, "symmetry": "Bu (⊥ b)", "relative_intensity": 11, "raman_active": false, "kinetic_energy": "V 41%, O 37%, F 16%"}, {"frequency_cm-1": 494, "symmetry": "Bu (⊥ b)", "relative_intensity": 10, "raman_active": false, "kinetic_energy": "O 43%, V 39%"}, {"frequency_cm-1": 495, "symmetry": "Bg", "relative_intensity": null, "raman_active": true, "kinetic_energy": "F 58%, O 37%"}, {"frequency_cm-1": 497, "symmetry": "Au (∥ b)", "relative_intensity": 4, "raman_active": false, "kinetic_energy": "O 45%, V 28%, H 24%"}, {"frequency_cm-1": 502, "symmetry": "Au (∥ b)", "relative_intensity": 0, "raman_active": false, "kinetic_energy": "O 41%, V 34%, F 17%"}, {"frequency_cm-1": 507, "symmetry": "Ag", "relative_intensity": null, "raman_active": true, "kinetic_energy": "F 48%, O 43%"}, {"frequency_cm-1": 513, "symmetry": "Au (∥ b)", "relative_intensity": 3, "raman_active": false, "kinetic_energy": "F 53%, V 40%", "motion": "stretches V–F"}, {"frequency_cm-1": 516, "symmetry": "Bu (⊥ b)", "relative_intensity": 12, "raman_active": false, "kinetic_energy": "H 47%, F 39%", "motion": "stretches V–F"}, {"frequency_cm-1": 521, "symmetry": "Bu (⊥ b)", "relative_intensity": 27, "raman_active": false, "kinetic_energy": "H 46%, F 38%", "motion": "stretches V–F"}, {"frequency_cm-1": 522, "symmetry": "Au (∥ b)", "relative_intensity": 12, "raman_active": false, "kinetic_energy": "F 57%, V 36%", "motion": "stretches V–F"}, {"frequency_cm-1": 523, "symmetry": "Ag", "relative_intensity": null, "raman_active": true, "kinetic_energy": "H 93%", "motion": "turns H₂O groups"}, {"frequency_cm-1": 523, "symmetry": "Au (∥ b)", "relative_intensity": 2, "raman_active": false, "kinetic_energy": "F 58%, V 30%", "motion": "stretches V–F"}, {"frequency_cm-1": 530, "symmetry": "Bu (⊥ b)", "relative_intensity": 2, "raman_active": false, "kinetic_energy": "F 49%, V 39%", "motion": "stretches V–F"}, {"frequency_cm-1": 564, "symmetry": "Bg", "relative_intensity": null, "raman_active": true, "kinetic_energy": "H 47%, F 38%, O 15%"}, {"frequency_cm-1": 569, "symmetry": "Ag", "relative_intensity": null, "raman_active": true, "kinetic_energy": "F 83%", "motion": "stretches V–F"}, {"frequency_cm-1": 579, "symmetry": "Bu (⊥ b)", "relative_intensity": 4, "raman_active": false, "kinetic_energy": "V 36%, F 29%, H 23%", "motion": "stretches V–F"}, {"frequency_cm-1": 581, "symmetry": "Au (∥ b)", "relative_intensity": 3, "raman_active": false, "kinetic_energy": "H 70%", "motion": "turns H₂O groups"}, {"frequency_cm-1": 596, "symmetry": "Bg", "relative_intensity": null, "raman_active": true, "kinetic_energy": "F 58%, H 40%", "motion": "stretches V–F"}, {"frequency_cm-1": 619, "symmetry": "Ag", "relative_intensity": null, "raman_active": true, "kinetic_energy": "H 91%", "motion": "turns H₂O groups"}, {"frequency_cm-1": 622, "symmetry": "Bg", "relative_intensity": null, "raman_active": true, "kinetic_energy": "H 95%", "motion": "turns H₂O groups"}, {"frequency_cm-1": 647, "symmetry": "Au (∥ b)", "relative_intensity": 1, "raman_active": false, "kinetic_energy": "H 91%", "motion": "turns H₂O groups"}, {"frequency_cm-1": 653, "symmetry": "Bu (⊥ b)", "relative_intensity": 5, "raman_active": false, "kinetic_energy": "H 82%", "motion": "turns H₂O groups"}, {"frequency_cm-1": 716, "symmetry": "Ag", "relative_intensity": null, "raman_active": true, "kinetic_energy": "H 88%", "motion": "turns H₂O groups"}, {"frequency_cm-1": 724, "symmetry": "Bu (⊥ b)", "relative_intensity": 29, "raman_active": false, "kinetic_energy": "H 89%", "motion": "turns H₂O groups"}, {"frequency_cm-1": 761, "symmetry": "Bg", "relative_intensity": null, "raman_active": true, "kinetic_energy": "H 93%", "motion": "turns H₂O groups"}, {"frequency_cm-1": 769, "symmetry": "Au (∥ b)", "relative_intensity": 0, "raman_active": false, "kinetic_energy": "H 91%", "motion": "turns H₂O groups"}, {"frequency_cm-1": 778, "symmetry": "Au (∥ b)", "relative_intensity": 10, "raman_active": false, "kinetic_energy": "H 91%", "motion": "turns H₂O groups"}, {"frequency_cm-1": 803, "symmetry": "Bg", "relative_intensity": null, "raman_active": true, "kinetic_energy": "H 90%", "motion": "turns H₂O groups"}, {"frequency_cm-1": 815, "symmetry": "Bu (⊥ b)", "relative_intensity": 3, "raman_active": false, "kinetic_energy": "H 91%", "motion": "turns H₂O groups"}, {"frequency_cm-1": 820, "symmetry": "Ag", "relative_intensity": null, "raman_active": true, "kinetic_energy": "H 93%", "motion": "turns H₂O groups"}, {"frequency_cm-1": 825, "symmetry": "Bg", "relative_intensity": null, "raman_active": true, "kinetic_energy": "H 96%", "motion": "turns H₂O groups"}, {"frequency_cm-1": 858, "symmetry": "Au (∥ b)", "relative_intensity": 0, "raman_active": false, "kinetic_energy": "H 91%", "motion": "turns H₂O groups"}, {"frequency_cm-1": 864, "symmetry": "Ag", "relative_intensity": null, "raman_active": true, "kinetic_energy": "H 95%", "motion": "turns H₂O groups"}, {"frequency_cm-1": 867, "symmetry": "Bg", "relative_intensity": null, "raman_active": true, "kinetic_energy": "H 95%", "motion": "turns H₂O groups"}, {"frequency_cm-1": 873, "symmetry": "Bu (⊥ b)", "relative_intensity": 5, "raman_active": false, "kinetic_energy": "H 90%", "motion": "turns H₂O groups"}, {"frequency_cm-1": 874, "symmetry": "Ag", "relative_intensity": null, "raman_active": true, "kinetic_energy": "H 96%", "motion": "turns H₂O groups"}, {"frequency_cm-1": 882, "symmetry": "Au (∥ b)", "relative_intensity": 0, "raman_active": false, "kinetic_energy": "H 93%", "motion": "turns H₂O groups"}, {"frequency_cm-1": 907, "symmetry": "Bu (⊥ b)", "relative_intensity": 1, "raman_active": false, "kinetic_energy": "H 94%", "motion": "turns H₂O groups"}, {"frequency_cm-1": 1630, "symmetry": "Ag", "relative_intensity": null, "raman_active": true, "kinetic_energy": "H 93%", "motion": "bends H₂O groups"}, {"frequency_cm-1": 1635, "symmetry": "Bu (⊥ b)", "relative_intensity": 2, "raman_active": false, "kinetic_energy": "H 93%", "motion": "bends H₂O groups"}, {"frequency_cm-1": 1664, "symmetry": "Bg", "relative_intensity": null, "raman_active": true, "kinetic_energy": "H 93%", "motion": "bends H₂O groups"}, {"frequency_cm-1": 1666, "symmetry": "Au (∥ b)", "relative_intensity": 7, "raman_active": false, "kinetic_energy": "H 94%", "motion": "bends H₂O groups"}, {"frequency_cm-1": 1674, "symmetry": "Ag", "relative_intensity": null, "raman_active": true, "kinetic_energy": "H 94%", "motion": "bends H₂O groups"}, {"frequency_cm-1": 1675, "symmetry": "Bu (⊥ b)", "relative_intensity": 7, "raman_active": false, "kinetic_energy": "H 94%", "motion": "bends H₂O groups"}, {"frequency_cm-1": 1682, "symmetry": "Au (∥ b)", "relative_intensity": 0, "raman_active": false, "kinetic_energy": "H 93%", "motion": "bends H₂O groups"}, {"frequency_cm-1": 1685, "symmetry": "Bg", "relative_intensity": null, "raman_active": true, "kinetic_energy": "H 94%", "motion": "bends H₂O groups"}, {"frequency_cm-1": 3329, "symmetry": "Bg", "relative_intensity": null, "raman_active": true, "kinetic_energy": "H 96%", "motion": "stretches O–H symmetrically"}, {"frequency_cm-1": 3340, "symmetry": "Ag", "relative_intensity": null, "raman_active": true, "kinetic_energy": "H 93%", "motion": "stretches O–H"}, {"frequency_cm-1": 3340, "symmetry": "Au (∥ b)", "relative_intensity": 76, "raman_active": false, "kinetic_energy": "H 96%", "motion": "stretches O–H symmetrically"}, {"frequency_cm-1": 3345, "symmetry": "Bu (⊥ b)", "relative_intensity": 40, "raman_active": false, "kinetic_energy": "H 92%", "motion": "stretches O–H antisymmetrically"}, {"frequency_cm-1": 3348, "symmetry": "Ag", "relative_intensity": null, "raman_active": true, "kinetic_energy": "H 92%", "motion": "stretches O–H antisymmetrically"}, {"frequency_cm-1": 3348, "symmetry": "Bu (⊥ b)", "relative_intensity": 100, "raman_active": false, "kinetic_energy": "H 92%", "motion": "stretches O–H antisymmetrically"}, {"frequency_cm-1": 3355, "symmetry": "Au (∥ b)", "relative_intensity": 8, "raman_active": false, "kinetic_energy": "H 96%", "motion": "stretches O–H symmetrically"}, {"frequency_cm-1": 3359, "symmetry": "Bg", "relative_intensity": null, "raman_active": true, "kinetic_energy": "H 96%", "motion": "stretches O–H symmetrically"}, {"frequency_cm-1": 3376, "symmetry": "Ag", "relative_intensity": null, "raman_active": true, "kinetic_energy": "H 95%", "motion": "stretches O–H"}, {"frequency_cm-1": 3398, "symmetry": "Bu (⊥ b)", "relative_intensity": 74, "raman_active": false, "kinetic_energy": "H 96%", "motion": "stretches O–H"}, {"frequency_cm-1": 3407, "symmetry": "Bu (⊥ b)", "relative_intensity": 50, "raman_active": false, "kinetic_energy": "H 96%", "motion": "stretches O–H symmetrically"}, {"frequency_cm-1": 3429, "symmetry": "Au (∥ b)", "relative_intensity": 85, "raman_active": false, "kinetic_energy": "H 92%", "motion": "stretches O–H antisymmetrically"}, {"frequency_cm-1": 3436, "symmetry": "Au (∥ b)", "relative_intensity": 7, "raman_active": false, "kinetic_energy": "H 92%", "motion": "stretches O–H antisymmetrically"}, {"frequency_cm-1": 3440, "symmetry": "Ag", "relative_intensity": null, "raman_active": true, "kinetic_energy": "H 96%", "motion": "stretches O–H symmetrically"}, {"frequency_cm-1": 3457, "symmetry": "Bg", "relative_intensity": null, "raman_active": true, "kinetic_energy": "H 93%", "motion": "stretches O–H antisymmetrically"}, {"frequency_cm-1": 3488, "symmetry": "Bg", "relative_intensity": null, "raman_active": true, "kinetic_energy": "H 93%", "motion": "stretches O–H antisymmetrically"}]}, "structure": {"cell": {"a": 5.398, "b": 9.81, "c": 7.161, "beta": 107.98}, "sites": [["V", "2a", 0, 0, 0], ["V", "2d", 0.5, 0, 0.5], ["O", "4e", 0.1265, 0.1634, 0.875], ["O", "4e", 0.2464, 0.6293, 0.0699], ["H", "4e", 0.2238, 0.148, 0.7812], ["H", "4e", 0.2265, 0.2318, 0.9684], ["H", "4e", 0.2464, 0.7241, 0.0246], ["H", "4e", 0.2485, 0.6326, 0.2075], ["F", "4e", 0.244, 0.6183, 0.4401], ["F", "4e", 0.2445, 0.0478, 0.2512], ["F", "4e", 0.3854, 0.1483, 0.6231]], "relaxed_in": "r²SCAN+U+rVV10 (U = 1 eV on V)", "starting_structure": "a measured one from the Crystallography Open Database"}, "ground_state": {"method": "r²SCAN+U+rVV10", "program": "dft", "energy_above_hull_meV_per_atom": 0, "magnetic_order": "antiferromagnetic"}, "notes_on_the_results": {"notes": ["The second strongest line, at 3429 cm⁻¹, is 85% as strong as the strongest, so a small error could make them change places.", "The Born charges, as means over directions and each element's atoms, are 3.34 for V, −1.10 for O, 0.64 for H and −1.23 for F. A line's dipole needn't follow from the mean Born charges, since their principal values run from −1.50 to −0.67 for O, from 0.27 to 1.31 for H and from −2.54 to −0.55 for F.", "The remaining notes are on the crystal's structure and ground state.", "Its volume ends 5% smaller than in the measured structure from which it began. The calculation leaves out thermal and zero-point expansion."]}, "run_times": {"this_property": ["r²SCAN+U+rVV10 finite-difference Γ-point phonons with their ground state (40 atoms, 40 k-points, spin-polarised): 48 min on 16 vCPUs (AMD EPYC).", "r²SCAN+U+rVV10 single point with Berry-phase polarisation, 61 runs (40 atoms, 72 k-points, spin-polarised): 36 s to 3.8 min each on 16 vCPUs, summing to 62 min.", "HSE06 single point (40 atoms, 12 k-points, spin-polarised): 6.0 min on 16 vCPUs (AMD EPYC).", "HSE06 DFPT permittivity and Born charges with their ground state (40 atoms, 12 k-points, further k-points of its own for the field's response, spin-polarised): 16 min on 32 vCPUs (Intel Xeon).", "Together these used 39 vCPU-hours."]}}